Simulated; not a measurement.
{"formula": "C10H6BrN3S", "space_group": "P-1", "property": "refractive index and optical absorption", "method": {"name": "r²SCAN+rVV10 by independent particles, moved to HSE06's gap, without excitons, local fields, phonons or spin–orbit coupling", "program": "dft", "known_error": "In our tests on three crystals of molecules or rare-gas atoms the refractive index was 6 to 9% too high, partly because their relaxed cells are denser than the measured ones."}, "notes": ["Local fields, which are strong in a molecule or a molecular ion, would lower the index most along its bonds, and can halve the birefringence.", "The onsets rest on HSE06's gap, which is too narrow in such crystals, and leave out excitons, which lower a real edge and so take back much of that error, or reverse it. In our two tests, that gap lay 0.3 and 0.4 eV above the measured edge of absorption.", "Coordinates of k are in the reciprocal axes of the conventional cell.", "The remaining notes are on the crystal's structure and ground state.", "In a crystal of molecules, the gap in r²SCAN+rVV10 was typically 35 to 45% narrower than by G₀W₀ in our tests."], "values": {"refractive_index_at_long_wavelengths": 1.94, "electronic_permittivity": 3.76, "refractive_index_at_589_nm": 2.04, "refractive_index_at_589_nm_by_polarisation": {"at 35° from b": 1.57, "at 22° from a": 2.1, "at 46° from c": 2.37}, "birefringence_at_long_wavelengths": 0.656, "birefringence_at_589_nm": 0.806, "abbe_number": 11, "onset_of_direct_absorption_at_1_per_μm_eV": 3.29, "onset_above_band_gap_eV": 0.06, "onset_of_direct_absorption_at_10_per_μm_eV": 3.41, "direct_absorption_at_589_nm_per_μm": 0, "efficiency_of_an_ideal_solar_cell_0.5_μm_thick_by_direct_absorption_percent": 2.1}, "structure": {"cell": {"a": 6.657, "b": 8.08, "c": 9.369, "alpha": 86, "beta": 89.17, "gamma": 76.94}, "sites": [["C", "2i", 0.0061, 0.2907, 0.4595], ["C", "2i", 0.0916, 0.4933, 0.7827], ["C", "2i", 0.1151, 0.4391, 0.2583], ["C", "2i", 0.1414, 0.0899, 0.6714], ["C", "2i", 0.1691, 0.3323, 0.3805], ["C", "2i", 0.2009, 0.6438, 0.5812], ["C", "2i", 0.2524, 0.5324, 0.7025], ["C", "2i", 0.3203, 0.894, 0.863], ["C", "2i", 0.3502, 0.0747, 0.6664], ["C", "2i", 0.4537, 0.9607, 0.7774], ["H", "2i", 0.1239, 0.4077, 0.8782], ["H", "2i", 0.2366, 0.4729, 0.1921], ["H", "2i", 0.3291, 0.2872, 0.4113], ["H", "2i", 0.4126, 0.4792, 0.7299], ["H", "2i", 0.3813, 0.0688, 0.207], ["H", "2i", 0.4291, 0.1434, 0.5897], ["N", "2i", 0.0088, 0.8109, 0.4192], ["N", "2i", 0.211, 0.8073, 0.3898], ["N", "2i", 0.3255, 0.7083, 0.4853], ["S", "2i", 0.0659, 0.9685, 0.813], ["Br", "2i", 0.3888, 0.7347, 0.0188]], "relaxed_in": "r²SCAN+rVV10", "starting_structure": "a measured one from the Crystallography Open Database"}, "ground_state": {"method": "r²SCAN+rVV10", "program": "dft", "energy_above_hull_meV_per_atom": 370, "magnetic_order": "none"}, "notes_on_the_results": {"notes": ["Every transition is moved up by 0.72 eV, which makes the least direct gap 3.29 eV, as in HSE06. The band gap in HSE06 is 3.23 eV, and without phonons nothing is absorbed between the two.", "The transition across r²SCAN+rVV10's least direct gap, at a point near k = (0.13, 0.34, 0.1), is weak: its Kane energy 2|p|²/m is 0.19 eV, as a mean over polarisations. The first transition at that point whose mean Kane energy is 1 eV or more lies 0.26 eV higher.", "Some polarisation reaches 1 per μm at 3.29 eV, and at 3.47 eV all of them do, a spread of 0.19 eV. The first polarisation lies at 55° from c and the last at 29° from b, 82° apart.", "Up to 10 eV, the mean ε₂, smoothed by 0.1 eV, has 6 peaks, of which the lowest in energy and the most prominent are 5.7 at 3.6 eV, 3.9 at 4.7 eV, 2.5 at 5.9 eV and 3.4 at 6.7 eV.", "The remaining notes are on the crystal's structure and ground state.", "Its volume ends 6% smaller than in the measured structure from which it began. The calculation leaves out thermal and zero-point expansion."]}, "run_times": {"this_property": ["HSE06 single point with band energies (42 atoms, 24 k-points, bands at 8 k-points): 30 s on 32 vCPUs (AMD EPYC).", "r²SCAN+rVV10 single point with independent-particle optics (42 atoms, 36 k-points, 18-point k-mesh for the optics, 186 bands, k·p interpolation between the k-points): 34 s on 16 vCPUs (AMD EPYC).", "r²SCAN+rVV10 single point with independent-particle optics (42 atoms, 36 k-points, 1 k-point for the optics, 62 empty bands): 57 s on 16 vCPUs (Intel Xeon).", "Together these used 40 vCPU-minutes."]}}